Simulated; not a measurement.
{"formula": "C2H8NO3P", "space_group": "P2_12_12_1", "property": "relaxed structure and formation energy", "method": {"name": "r²SCAN+rVV10", "program": "dft", "known_error": "On molecular and organic crystals with hydrogen in our tests, none with a Hubbard U, it put 14 formation energies 0.1 eV per atom below their measured enthalpies, and made volumes 5% too small, on average. Its competing phases and elements may have used any of our builds. Put on one zero, their energies agreed within 0.13 meV per atom in nine of ten, but about one magnetic run in fifty ended in another state."}, "notes": ["A learned potential took the relaxation's first steps, and DFT finished it. No distortion of lower symmetry was looked for, except any that an order of spins or orbitals brings, so the crystal may be unstable against one.", "The hull is built from a list of measured and predicted phases of these elements, in the same method. Most of those were relaxed by a learned potential and then loosely by DFT, which in a few left the potential's cell as it was.", "The formation energy leaves out zero-point energy, which matters with so much hydrogen, and in our tests those of compounds rich in N–H bonds lay 0.06 to 0.19 eV per atom below their measured enthalpies.", "The cohesive energy is relative to free atoms, and not to free molecules.", "An organic compound can lie far above the hull and still keep, since its bonds change only over high barriers.", "The groups are judged by their atoms' distances, and leave out bonds to metals.", "A label such as C1 counts that element's sites, in the structure's order.", "The formation energy is relative to graphite, H₂ molecules, black P (measured enthalpies usually start from red P or else from white P, which lies higher), O₂ molecules and N₂ molecules.", "Our list of phases has no other structure of this formula, so none was compared.", "In a crystal of molecules, the gap in r²SCAN+rVV10 was typically 35 to 45% narrower than by G₀W₀ in our tests."], "structure": {"cell": {"a": 4.787, "b": 10.084, "c": 10.487}, "sites": [["C", "4a", 0.1228, 0.1979, 0.3503], ["C", "4a", 0.2382, 0.2147, 0.2164], ["H", "4a", 0.0314, 0.5106, 0.8664], ["H", "4a", 0.0265, 0.8477, 0.3875], ["H", "4a", 0.0334, 0.7883, 0.7184], ["H", "4a", 0.1047, 0.705, 0.1491], ["H", "4a", 0.1578, 0.4188, 0.2312], ["H", "4a", 0.1836, 0.1012, 0.3877], ["H", "4a", 0.206, 0.2737, 0.4142], ["H", "4a", 0.177, 0.6292, 0.5969], ["P", "4a", 0.1273, 0.0814, 0.1086], ["O", "4a", 0.1617, 0.1287, 0.9732], ["O", "4a", 0.1624, 0.5371, 0.3545], ["O", "4a", 0.1696, 0.0368, 0.6434], ["N", "4a", 0.1642, 0.3466, 0.1603]], "relaxed_in": "r²SCAN+rVV10", "before_relaxation": {"source": "a measured one from the Crystallography Open Database", "space_group": "P2_12_12_1", "cell": {"a": 4.826, "b": 10.393, "c": 10.467}, "sites": [["C", "4a", 0.1111, 0.2039, 0.3521], ["C", "4a", 0.2286, 0.2173, 0.2177], ["H", "4a", 0.012, 0.4991, 0.8563], ["H", "4a", 0.0211, 0.8439, 0.3829], ["H", "4a", 0.0648, 0.7857, 0.7248], ["H", "4a", 0.0906, 0.7148, 0.1505], ["H", "4a", 0.152, 0.408, 0.2239], ["H", "4a", 0.1557, 0.1184, 0.3858], ["H", "4a", 0.1924, 0.2698, 0.4075], ["H", "4a", 0.21, 0.6352, 0.5983], ["P", "4a", 0.123, 0.0857, 0.1115], ["O", "4a", 0.1518, 0.1313, 0.976], ["O", "4a", 0.1602, 0.5392, 0.3496], ["O", "4a", 0.1693, 0.0258, 0.6461], ["N", "4a", 0.1533, 0.3447, 0.1595]]}}, "values": {"formation_energy_eV_per_atom": -0.816, "energy_above_hull_meV_per_atom": 70, "cohesive_energy_eV_per_atom": 4.22, "band_gap_eV": 6.32, "gap_is_direct": false, "least_direct_gap_eV": 6.39, "density_g_per_cm3": 1.64, "volume_Å3_per_atom": 8.44, "magnetic_order": "none", "covalent_groups_of_non_metals_per_formula_unit": {"C2H8NO3P": 1}, "dimensions_of_bonding": 0, "is_polar": false, "nearest_neighbours_Å": {"H–O": 1.0, "H–N": 1.04, "C–H": 1.09, "P–O": 1.51}, "neighbours": {"C1": "3 H at 1.09 Å and 1 C at 1.52 Å", "C2": "1 H at 1.09 Å, 1 N at 1.50 Å, 1 C at 1.52 Å (N–C–C 112°) and 1 P at 1.83 Å", "H1": "1 O at 1.00 Å, facing 1 O at 1.55 Å (O–H···O 169°)", "H2, H5 and H8": "1 N at 1.04 Å, facing 1 O at 1.76 to 1.78 Å (N–H···O 159 to 177°)", "H3, H4, H6 and H7": "1 C at 1.09 Å", "P": "3 O (2 at 1.51 and 1 at 1.58 Å) and 1 C at 1.83 Å", "O1 and O2": "1 P at 1.51 Å", "O3": "1 H at 1.00 Å and 1 P at 1.58 Å", "N": "3 H at 1.04 Å and 1 C at 1.50 Å"}, "lowest_mixture_of_other_formulas": [{"formula": "(NH4)4P4O12", "space_group": "Cmce", "share_of_atoms": 0.6, "formation_energy_eV_per_atom": -1.334, "structure_is_from": "the Materials Project"}, {"formula": "CH4", "space_group": "I-43m", "share_of_atoms": 0.333, "formation_energy_eV_per_atom": -0.258, "structure_is_from": "the Materials Project"}, {"formula": "C", "share_of_atoms": 0.067}], "energy_above_that_mixture_meV_per_atom": 70}, "measured": ["Measured at 150 K: a = 4.826 Å, b = 10.393 Å and c = 10.467 Å (Fernandes et al., Acta Crystallographica E, 2010; COD 2228028). The relaxed volume is 3.6% smaller. In the measured cell, the relaxed fractional coordinates put every atom but H within 0.12 Å of its measured place, and every H within 0.23 Å. A measured place of H is often rough, above all where it was found with X-rays, which hardly see H and put it too near the atom that it is bonded to.", "Measured: volume 8.75 Å³/atom (150 K, diffraction)."], "notes_on_the_results": {"notes": ["The strongest bonds, judged by their lengths, form separate C₂H₈PO₃N groups, and the shortest contact between those is H–O at 1.55 Å. Between atoms other than H it is O–O at 2.54 Å.", "The relaxed crystal is itself among the listed phases, and the Materials Project or the COD lists a sample in its space group.", "No moments survive from a start with parallel spins.", "The band gap is indirect, from a point near k = (0.43, 0, 0) to Γ. The least direct gap lies at Γ. Here k is in the reciprocal axes of the conventional cell."]}, "run_times": {"relaxation_and_ground_state": ["The learned potential PET-MAD, first guess at the structure, which DFT may not use (60 atoms): 18 s on 4 vCPUs (Intel Xeon).", "r²SCAN+rVV10 single point (60 atoms, 24 k-points, spin-polarised): 14 s on 16 vCPUs (AMD EPYC).", "r²SCAN+rVV10 relaxation, 2 runs (60 atoms): 24 s (84 k-points, 2 steps) and 29 s (24 k-points, 11 steps) on 16 vCPUs (AMD EPYC).", "r²SCAN+rVV10 single point with band energies, 3 runs (60 atoms, 24 k-points): from 12 s (bands at 9 k-points) to 28 s (bands at 59 k-points) on 16 vCPUs (AMD EPYC), summing to 52 s.", "Together these used 33 vCPU-minutes."]}}